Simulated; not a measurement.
{"material": "HfS₂ on ZrS₂, antiparallel", "series": ["One layer on ZrS₂, antiparallel, on a common lattice: the upper layer changes", "HfS₂ on one layer, antiparallel, on a common lattice: the lower layer changes"], "method": "Plane-wave PAW DFT in VASP, with static nuclei and a dipole correction, for a free-standing stack. It's relaxed in r²SCAN+rVV10 at 380 eV and 12×12 k-points, and again in each of rev-vdW-DF2, optB86b-vdW and LDA, on that method's own lattice. The layers are strained to one lattice, at which their tensions cancel, so there is no moiré. HSE06-D3(BJ) gives single points on the r²SCAN+rVV10 structures, at 350 eV and 9×9 k-points. Levels are generalised Kohn–Sham ones, on the mesh and the lines of symmetry, or for HSE06 on its mesh and at the main method's edges and valleys. Spin–orbit coupling is left out unless it's named, and starts with spin were tried in r²SCAN+rVV10. Each layer's type of structure is assumed, and it may never have been made in that form. The whole upper layer is shifted along the cell's long diagonal, and at each shift only its mean place in the plane is held. Each stacking keeps its symmetry, which in the hollows is threefold. Barriers and stresses are read from a Fourier series through those energies and slopes. Real bilayers switch by moving their walls, so the barrier gives no coercive field. The FFT grids are set by hand, so that compared runs share them, and VASP warns wherever one is under its accurate size.", "definitions": "In the eclipsed stacking the facing anions lie over each other, and the hollow ones are a third and two thirds of the cell's long diagonal from it. A stacking's letters are its planes' sites from the bottom, with capitals for the anions and a space between layers. Two layers are parallel if the sites run the same way from the first plane of each to its second. The binding energy is against the layers alone on the same lattice, per area of one interface, and a spacing is between the facing planes of atoms. The potential's step is the electrostatic potential in the vacuum above less that below, and so is positive where the dipole points up. An electron's vacuum level is that much higher below than above. The polarisation is the dipole per area, which is ε₀ times the step. The moved electrons are those that cross the middle of a gap as the layers are put together.", "known_errors": ["Against measurements, r²SCAN+rVV10's mean absolute error, as a share of their mean, is 16% for the steps of BN's and four dichalcogenides' parallel stacks of 2 to 6 layers (chiefly Wang et al., arXiv:2108.07659, and Cao et al., arXiv:2407.20303; 14 values, mostly too low; 18% in changes between like cases, with 13 of 16 the right way; mark met); 2.8% for a BN bilayer's steps up to 1.7 GPa (arXiv:2609.30491; 5 values, mostly too high; 13% in changes between like cases, with 10 of 10 the right way; mark met); 6% for the splittings at K between the layers of WSe₂ (2 values; 36% in changes between like cases, with 1 of 1 the right way; mark met); 7% for bilayers' shear modes (10 values, mostly too low; 29% in changes between like cases, with 4 of 4 the right way; mark met); 6% for their breathing modes (7 values, mostly too low; 48% in changes between like cases, with 5 of 5 the right way; mark met); 51% for a shear wall's width in WS₂ (Weston et al., arXiv:1911.12664, who don't define it; 1 value, too high; mark missed); 0.3% for hexagonal layers' lattice constants, against their bulk crystals' (11 values, mostly too high; 2.2% in changes between like cases, with 53 of 53 the right way; mark met); 1.6% for the distances between layers' middles, against their bulk crystals' (13 values, mostly too high; 3.4% in changes between like cases, with 67 of 67 the right way; mark met). The marks are our own, and were set beforehand.", "Barriers and binding energies weren't checked against measurements. In an early sample of these bilayers, the bridge's energy differs from the RPA's by 6% (40 cases, and 30% at worst) in r²SCAN+rVV10, and by 77% (40 cases, mostly above, and 124% at worst) in HSE06-D3(BJ). Neither the RPA nor HSE06-D3(BJ) has its own spacings, on which that energy depends steeply.", "The LDA has no long-range dispersion. Its binding energies in an early sample of bilayers differ from r²SCAN+rVV10's by 34% (144 cases, mostly below, and 50% at worst).", "In an early sample, Quantum ESPRESSO differs from VASP by 7% (47 cases, mostly below, and at worst −9.9 against +1.9 mV) in the step, and 11% (56 cases, mostly below, and 18% at worst) in the bridge's energy. Each such percentage is the sum of the differences' sizes over the sum of the values'. A later case can differ by more than the sample's worst.", "A Janus layer's own step differs between the codes through Quantum ESPRESSO's potentials, which were made for PBE. In one MoSSe layer its step is 11% under VASP's with PseudoDojo's and 5% over with SG15's, while harder potentials move VASP's by under 2%.", "Band edges and gaps weren't checked against measurements. These methods' gaps, HSE06's included, are usually under a free layer's quasiparticle gap."], "layers_from_the_bottom": [{"layer": "ZrS₂", "structure": "octahedral (T)", "r²SCAN+rVV10": {"own_lattice_constant_A": 3.677, "strain_percent": -0.7, "size_of_its_own_step_V": 0.0}}, {"layer": "HfS₂", "structure": "octahedral (T)", "r²SCAN+rVV10": {"own_lattice_constant_A": 3.627, "strain_percent": 0.66, "size_of_its_own_step_V": 0.0}}], "symmetry": "The two hollow stackings aren't related by symmetry, so they can differ in energy, and their dipoles needn't be opposite.", "lattice_constant_A": {"r²SCAN+rVV10": 3.651, "rev-vdW-DF2": 3.637, "optB86b-vdW": 3.633, "LDA": 3.585}, "binding_energy_in_the_lower_hollow_meV_per_A2": {"r²SCAN+rVV10": 16.22, "LDA": 10.9}, "stackings": {"first hollow": {"sites": "AbC AcB", "spacing_A": {"r²SCAN+rVV10": 3.074, "rev-vdW-DF2": 2.997, "optB86b-vdW": 3.005, "LDA": 2.861}, "potential's_step_mV": {"r²SCAN+rVV10": 48.4, "rev-vdW-DF2": 70.5, "optB86b-vdW": 69.2, "LDA": 96.1, "HSE06-D3(BJ)": 35.2}, "upward_force_left_on_the_upper_layer_eV_per_A_per_cell": {"HSE06-D3(BJ)": -0.105}, "electrons_moved_up_1e12_per_cm2": {"r²SCAN+rVV10": [-1.25]}, "shear_mode_of_rigid_layers_per_cm": {"r²SCAN+rVV10": 15.3, "rev-vdW-DF2": 15.4, "optB86b-vdW": 15.4, "LDA": 15.3}, "breathing_mode_of_rigid_layers_per_cm": {"r²SCAN+rVV10": 34.9, "rev-vdW-DF2": 36.0, "optB86b-vdW": 35.7, "LDA": 37.9}, "gap_eV": {"r²SCAN+rVV10": 1.435, "rev-vdW-DF2": 1.032, "rev-vdW-DF2 with spin–orbit coupling": 0.981, "optB86b-vdW": 1.029, "LDA": 0.853, "HSE06": 1.916}, "valence_and_conduction_edges_against_the_vacuum_above_eV": {"r²SCAN+rVV10": [-6.711, -5.276], "rev-vdW-DF2": [-6.484, -5.453], "rev-vdW-DF2 with spin–orbit coupling": [-6.434, -5.453], "optB86b-vdW": [-6.447, -5.418], "LDA": [-6.357, -5.504], "HSE06": [-7.017, -5.101]}, "their_places": {"r²SCAN+rVV10": ["Γ, with 80% and 20% on the layers from the bottom", "M, with 99% and 1% on the layers from the bottom"], "rev-vdW-DF2 with spin–orbit coupling": ["Γ, with 67% and 33% on the layers from the bottom", "M, with 99% and 1% on the layers from the bottom"], "HSE06": ["Γ, with 74% and 26% on the layers from the bottom", "M, with 99% and 1% on the layers from the bottom"]}}, "second hollow": {"sites": "AbC BaC", "energy_over_the_first_hollow_meV_per_cell": {"r²SCAN+rVV10": 1.91, "optB86b-vdW": 2.33, "LDA": 3.87, "HSE06-D3(BJ)": 3.02}, "spacing_A": {"r²SCAN+rVV10": 3.086, "rev-vdW-DF2": 3.009, "optB86b-vdW": 3.017, "LDA": 2.88}, "potential's_step_mV": {"r²SCAN+rVV10": -16.0, "rev-vdW-DF2": -25.3, "optB86b-vdW": -24.9, "LDA": -43.7, "HSE06-D3(BJ)": -11.5}, "upward_force_left_on_the_upper_layer_eV_per_A_per_cell": {"HSE06-D3(BJ)": -0.104}, "electrons_moved_up_1e12_per_cm2": {"r²SCAN+rVV10": [0.33]}, "shear_mode_of_rigid_layers_per_cm": {"r²SCAN+rVV10": 14.8, "rev-vdW-DF2": 14.7, "optB86b-vdW": 14.7, "LDA": 14.1}, "breathing_mode_of_rigid_layers_per_cm": {"r²SCAN+rVV10": 34.6, "rev-vdW-DF2": 35.8, "optB86b-vdW": 35.5, "LDA": 37.2}, "gap_eV": {"r²SCAN+rVV10": 1.412, "rev-vdW-DF2": 0.995, "rev-vdW-DF2 with spin–orbit coupling": 0.93, "optB86b-vdW": 0.993, "LDA": 0.793, "HSE06": 1.897}, "valence_and_conduction_edges_against_the_vacuum_above_eV": {"r²SCAN+rVV10": [-6.752, -5.34], "rev-vdW-DF2": [-6.542, -5.546], "rev-vdW-DF2 with spin–orbit coupling": [-6.477, -5.547], "optB86b-vdW": [-6.504, -5.511], "LDA": [-6.434, -5.641], "HSE06": [-7.045, -5.148]}, "their_places": {"r²SCAN+rVV10": ["Γ, with 51% and 49% on the layers from the bottom", "M, with 99% and 1% on the layers from the bottom"], "rev-vdW-DF2 with spin–orbit coupling": ["Γ, with 23% and 77% on the layers from the bottom", "M, with 98% and 2% on the layers from the bottom"], "HSE06": ["Γ, with 53% and 47% on the layers from the bottom", "M, with 97% and 3% on the layers from the bottom"]}}, "bridge": {"sites": "midway between the hollows", "energy_over_the_first_hollow_meV_per_cell": {"r²SCAN+rVV10": 12.78, "LDA": 12.39, "HSE06-D3(BJ)": 20.1}, "spacing_A": {"r²SCAN+rVV10": 3.163, "LDA": 2.953}, "potential's_step_mV": {"r²SCAN+rVV10": 19.2, "LDA": 32.3, "HSE06-D3(BJ)": 14.4}, "upward_force_left_on_the_upper_layer_eV_per_A_per_cell": {"HSE06-D3(BJ)": -0.102}}, "eclipsed": {"sites": "AbC CbA", "energy_over_the_first_hollow_meV_per_cell": {"r²SCAN+rVV10": 62.67, "optB86b-vdW": 61.4, "LDA": 48.99, "HSE06-D3(BJ)": 98.17}, "spacing_A": {"r²SCAN+rVV10": 3.575, "rev-vdW-DF2": 3.469, "optB86b-vdW": 3.472, "LDA": 3.337}, "potential's_step_mV": {"r²SCAN+rVV10": 29.2, "rev-vdW-DF2": 41.2, "optB86b-vdW": 40.5, "LDA": 51.1, "HSE06-D3(BJ)": 22.9}, "upward_force_left_on_the_upper_layer_eV_per_A_per_cell": {"HSE06-D3(BJ)": -0.091}}}, "sliding_between_the_hollows": {"change_in_the_step_from_the_first_to_the_second_mV": {"r²SCAN+rVV10": -64.4, "rev-vdW-DF2": -95.7, "optB86b-vdW": -94.1, "LDA": -139.8, "HSE06-D3(BJ)": -46.7}, "half_the_change_in_polarisation_pC_per_m": {"r²SCAN+rVV10": 0.285, "rev-vdW-DF2": 0.424, "optB86b-vdW": 0.416, "LDA": 0.619, "HSE06-D3(BJ)": 0.207}, "methods_agree_on_that_change's_sign": "yes", "methods_agree_on_the_lower_hollow": "yes", "barrier_from_the_lower_hollow_meV_per_cell": {"r²SCAN+rVV10": 12.8, "LDA": 12.47}, "barrier_from_the_lower_hollow_meV_per_A2": {"r²SCAN+rVV10": 1.109, "LDA": 1.12}, "barrier_from_the_higher_hollow_meV_per_cell": {"r²SCAN+rVV10": 10.89, "LDA": 8.6}, "largest_shear_stress_out_of_the_lower_hollow_MPa": {"r²SCAN+rVV10": 258.0, "optB86b-vdW": 262.0, "LDA": 260.0}}, "r²SCAN+rVV10_along_the_long_diagonal": {"shift_from_the_eclipsed_stacking_A": [0.0, 1.054, 2.108, 2.635, 3.162, 3.689, 4.216, 5.27], "energy_meV_per_cell": [62.67, 37.81, 0.0, 6.99, 12.78, 8.25, 1.91, 38.15], "spacing_A": [3.575, 3.354, 3.074, 3.122, 3.163, 3.13, 3.086, 3.356], "potential's_step_mV": [29.2, 33.2, 48.4, 40.6, 19.2, -4.8, -16.0, 17.0]}, "r²SCAN+rVV10_structure_in_the_first_hollow": {"cell_A": [[3.1618, -1.8255, 0.0], [3.1618, 1.8255, 0.0], [0.0, 0.0, 23.0]], "fractional_positions": {"S": "0.0000 0.0000 0.3079; 0.6667 0.6667 0.4343; 0.0000 0.0000 0.5680; 0.3333 0.3333 0.6921", "Zr": "0.3333 0.3333 0.3711", "Hf": "0.6667 0.6667 0.6301"}}, "run_times": ["r²SCAN+rVV10 relaxation in VASP, 13 runs (3 to 6 atoms): 53 to 495 s each on 8 vCPUs (AMD EPYC, Intel Xeon).", "r²SCAN+rVV10 relaxation in VASP, 8 runs (3 to 6 atoms): 103 to 924 s each on 16 vCPUs (AMD EPYC, Intel Xeon).", "r²SCAN+rVV10 single point and bands in VASP, 2 runs (6 atoms): 201 to 205 s each on 16 vCPUs (AMD EPYC).", "r²SCAN+rVV10 single points in VASP, 2 runs (6 atoms): 561 to 568 s each on 8 vCPUs (AMD EPYC, Intel Xeon).", "rev-vdW-DF2 relaxation in VASP, 18 runs (3 to 6 atoms): 34 to 423 s each on 8 vCPUs (AMD EPYC, Intel Xeon).", "rev-vdW-DF2 single point and bands in VASP, 2 runs (6 atoms): 138 to 188 s each on 8 vCPUs (Intel Xeon).", "rev-vdW-DF2 single point and bands with spin–orbit coupling in VASP, 2 runs (6 atoms): 486 to 667 s each on 16 vCPUs (AMD EPYC).", "rev-vdW-DF2 single points in VASP, 2 runs (6 atoms): 222 to 288 s each on 8 vCPUs (AMD EPYC).", "optB86b-vdW relaxation in VASP, 18 runs (3 to 6 atoms): 41 to 518 s each on 8 vCPUs (AMD EPYC, Intel Xeon).", "optB86b-vdW single point and bands in VASP, 2 runs (6 atoms): 108 to 181 s each on 8 vCPUs (AMD EPYC).", "optB86b-vdW single points in VASP, 2 runs (6 atoms): 334 to 337 s each on 8 vCPUs (AMD EPYC).", "LDA relaxation in VASP, 18 runs (3 to 6 atoms): 19 to 582 s each on 8 vCPUs (AMD EPYC, Intel Xeon).", "LDA single point and bands in VASP, 2 runs (6 atoms): 151 to 180 s each on 8 vCPUs (AMD EPYC).", "LDA single points in VASP, 2 runs (6 atoms): 250 to 255 s each on 8 vCPUs (AMD EPYC).", "HSE06-D3(BJ) single point in VASP, 4 runs (6 atoms): 887 to 1,555 s each on 32 vCPUs (AMD EPYC).", "r²SCAN+rVV10 single points with spin in VASP, 2 runs (6 atoms): 409 to 471 s each on 8 vCPUs (AMD EPYC, Intel Xeon).", "r²SCAN+rVV10 single points of the layers, together and alone, in VASP, 2 runs (6 atoms): 234 to 240 s each on 8 vCPUs (Intel Xeon)."]}